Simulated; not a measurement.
{"formula": "RbRuO4", "space_group": "I4_1/a", "property": "orbital make-up of the electronic states", "method": {"name": "r²SCAN, with Löwdin's projections of the states", "program": "our DFT code", "known_error": "In our tests on 61 crystals, our DFT code and VASP agreed within 0.05 eV on a centre and 1 point on a share nine times in ten, but another choice of orbitals often changes a share by 10 to 60% of itself, and typically moves a centre by 0.1 eV, or by 0.3 for an early metal's d and 0.7 for a metal's p."}, "notes": ["Our DFT code projects the states on free atoms' orbitals, made orthogonal by Löwdin's method, and our own script averages over energy, so counts and shares are approximate.", "A shell's centre is the mean energy of the middle 80% of its filled states, over all its element's atoms, and its marks are the means around their 10% and 90% points. Its count includes its share of the bonds, so a formally empty shell has one too.", "What a shell has below the lowest energy that is counted, as in the 2s bands of N, O and F, is left out, so its count can be short.", "Energies are from the valence-band top, and states are counted down to −12 eV, or −17 for Rb 4p. A shell may have gaps between its marks, so its centre is a mean and needn't be a level. Weight in a distant band can pull a mark far out, and the centre too.", "The shares of the highest filled and the lowest empty state are means over any states that are degenerate with them. Those within 0.3 eV can differ, since a flatter band nearby can outweigh that state.", "The rest of the states lies in shells that aren't named, such as most elements' outer s, or in no orbital, as between the atoms. Most metals' empty p shells aren't projected on, so their neighbours' counts and shares take in part of that weight.", "These states are calculated without spin–orbit coupling, which would split Rb 4p.", "The remaining notes are on the crystal's structure and ground state.", "r²SCAN can choose the wrong magnetic order, or give one to a crystal that really has none."], "caution": "The crystal's structure or ground state is in some doubt; see the notes after the results.", "values": {"filled_shells": {"Rb 4p": {"electrons_per_atom": 6.0, "centre_eV": -9.94, "lower_mark_eV": -10.0, "upper_mark_eV": -9.6}, "Ru 4d": {"electrons_per_atom": 5.2, "centre_eV": -6.78, "lower_mark_eV": -7.1, "upper_mark_eV": -4.1}, "O 2p": {"electrons_per_atom": 4.7, "centre_eV": -4.04, "lower_mark_eV": -6.9, "upper_mark_eV": -2.4}}, "shares_within_0.3_eV_of_the_valence_band_top_percent": {"O 2p": 60, "Ru 4d": 36, "the rest": 4}, "shares_within_0.3_eV_of_the_conduction_band_bottom_percent": {"O 2p": 59, "Ru 4d": 37, "the rest": 4}, "shares_of_the_highest_filled_state_percent": {"O 2p": 61, "Ru 4d": 36, "the rest": 3}, "shares_of_the_lowest_empty_state_percent": {"O 2p": 58, "Ru 4d": 37, "the rest": 5}}, "structure": {"origin_choice": 2, "cell": {"a": 5.843, "c": 13.138}, "sites": [["Rb", "4a", 0, 0.25, 0.125], ["Ru", "4b", 0, 0.25, 0.625], ["O", "16f", 0.1109, 0.0286, 0.6964]], "relaxed_in": "r²SCAN", "starting_structure": "a calculated one from the Alexandria database"}, "ground_state": {"method": "r²SCAN", "program": "our DFT code", "energy_above_hull_meV_per_atom": 0, "magnetic_order": "antiferromagnetic"}, "notes_on_the_results": {"notes": ["The highest energy at which Rb 4p holds most of the states is −9.85 eV, and the next band begins 2.50 eV above that.", "The remaining notes are on the crystal's structure and ground state.", "Without a U, the gap in r²SCAN of a compound with moments on an open d shell can be several times too narrow.", "The ground state leaves out spin–orbit coupling, which is strong on Ru, and can change or remove the moments, and with them the order and any gap."]}, "run_times": {"this_property": ["Our DFT code, r²SCAN single point with density of states (12 atoms, 6×6×6 k-mesh, 11×11×11 k-mesh for the density of states, spin-polarised): 78 s on 16 vCPUs (AMD EPYC)."]}}